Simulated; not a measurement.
{"formula": "La4N2S3", "space_group": "C2/m", "property": "dielectric response", "method": {"name": "r²SCAN perturbation theory for the field, and r²SCAN+rVV10 finite displacements for the vibrations, at 0 K", "program": "dft", "known_error": "In our tests against measurements, in r²SCAN, electronic permittivities of main-group and closed-shell compounds were typically 4% too high (65 crystals), and static ones under 20 were 4% off (85, mostly measured at room temperature)."}, "notes": ["The indices and the reflectance, at normal incidence, hold well below the gap and above the vibrations, and the polarisability is by Clausius and Mossotti's relation. A single permittivity is a mean over directions, and the single index and the reflectance follow from the mean electronic permittivity. The principal indices are listed lowest first, and the birefringence is their spread.", "Tensors have x along a and y in the plane of a and b, and a Born tensor is that of the atom at its site's listed position, with a row for each direction of the field. An element's sites are numbered in the structure's order.", "The listed frequencies are harmonic, at Γ and transverse, with each degenerate set given once. Stability away from Γ wasn't calculated.", "The remaining notes are on the crystal's structure and ground state.", "The gap in r²SCAN+rVV10 is typically 20 to 30% too narrow, by our tests."], "caution": "The crystal's structure or ground state is in some doubt; see the notes after the results.", "structure": {"cell": {"a": 13.697, "b": 4.08, "c": 10.652, "beta": 131.17}, "sites": [["La", "4i", 0.2555, 0, 0.3609], ["La", "4i", 0.4365, 0, 0.1384], ["N", "4i", 0.349, 0, 0.6434], ["S", "2a", 0, 0, 0], ["S", "4i", 0.1597, 0, 0.7729]], "relaxed_in": "r²SCAN+rVV10", "starting_structure": "a calculated one from the Open Quantum Materials Database"}, "values": {"static_permittivity": 17.7, "electronic_permittivity": 5.96, "ionic_permittivity": 11.7, "refractive_index": 2.44, "principal_refractive_indices": [2.416, 2.435, 2.473], "birefringence": 0.057, "reflectance_below_the_gap": 0.175, "electronic_polarisability_Å3_per_formula_unit": 33.3, "static_permittivity_tensor": [[15.4, 0, 1.9], [0, 20.0, 0], [1.9, 0, 17.6]], "electronic_permittivity_tensor": [[5.84, 0, 0], [0, 6.12, 0], [0, 0, 5.93]], "born_charges_e": [{"site": "La1", "mean": 3.9, "tensor": [[3.0, 0, -0.57], [0, 4.37, 0], [-0.52, 0, 4.33]]}, {"site": "La2", "mean": 3.86, "tensor": [[4.39, 0, 0.68], [0, 3.62, 0], [0.63, 0, 3.58]]}, {"site": "N", "mean": -3.82, "tensor": [[-3.14, 0, -0.76], [0, -3.72, 0], [-0.65, 0, -4.58]]}, {"site": "S1", "mean": -2.57, "tensor": [[-2.43, 0, 0.64], [0, -2.62, 0], [0.5, 0, -2.66]]}, {"site": "S2", "mean": -2.66, "tensor": [[-3.03, 0, 0.34], [0, -2.96, 0], [0.28, 0, -1.99]]}], "infrared_active_frequencies_cm-1": [87, 102, 127, 172, 195, 202, 217, 223, 249, 279, 456, 485], "permittivity_that_each_adds": [0.32, 1.61, 0.81, 0.25, 2.36, 0.22, 2.31, 0.32, 0.55, 1.62, 0.39, 0.94], "other_optical_frequencies_cm-1": [81, 82, 111, 116, 146, 161, 199, 200, 233, 332, 337, 566], "highest_polar_longitudinal_frequency_cm-1": 607}, "ground_state": {"method": "r²SCAN+rVV10", "program": "dft", "energy_above_hull_meV_per_atom": 15, "magnetic_order": "none"}, "notes_on_the_results": {"notes": ["Of the 11.7 that the ions add to the mean permittivity, 2.36 comes from the vibration at 195 cm⁻¹ (kinetic energy 81% S and 18% La), 2.31 from that at 217 cm⁻¹ (79% S and 18% La) and 1.62 from that at 279 cm⁻¹ (93% N). The lowest vibration that adds 0.1 or more is at 87 cm⁻¹ (95% La), and adds 0.32. The polar vibrations' mean frequency, weighted by what each adds and taken over inverse squares, is 168 cm⁻¹.", "The lowest optical vibration's kinetic energy is 87% La and 10% S, and the highest one's 95% N.", "The structure's symmetry forbids piezoelectricity.", "The remaining notes are on the crystal's structure and ground state.", "The crystal lies 15 meV per atom above another structure of this formula, one from the Materials Project in space group Pnnm."]}, "run_times": {"this_property": ["r²SCAN+rVV10 finite-difference Γ-point phonons with their ground state (9 atoms, 81 k-points): 80 s on 16 vCPUs (Intel Xeon).", "r²SCAN DFPT permittivity and Born charges with their ground state (9 atoms, 81 k-points, further k-points of its own for the field's response): 30 s on 16 vCPUs (Intel Xeon).", "Together these used 29 vCPU-minutes."]}}